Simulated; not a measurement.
{"formula": "Hf2GeAs", "space_group": "R-3m", "property": "electric field gradients and quadrupole couplings", "method": {"name": "r²SCAN", "program": "dft", "known_error": "In our tests on 74 crystals, 83 quadrupole couplings of various elements lay typically 10% from the measured ones, and within 25% four times in five, though small ones can be far off."}, "notes": ["The gradients are for atoms at rest. Vzz is the tensor's principal value of largest size. A coupling is the size of eQVzz/h, for the isotope's tabulated quadrupole moment Q (Stone, IAEA, INDC(NDS)-0833, 2021).", "Spin–orbit coupling is left out, which can move the gradients at and beside Hf. In our tests it moved some heavy elements' by next to nothing, and Bi's in Bi₂Se₃ by over half."], "caution": "Some of these results are doubtful; see the notes after them.", "structure": {"cell": {"a": 3.824, "c": 18.757}, "sites": [["Hf", "6c", 0, 0, 0.2518], ["Ge", "3a", 0, 0, 0], ["As", "3b", 0, 0, 0.5]], "relaxed_in": "r²SCAN", "starting_structure": "a calculated one from the Alexandria database"}, "values": {"sites": {"Hf": {"Vzz_1e21_V_per_m2": 0.15, "asymmetry": 0.0, "isotope": "177Hf", "quadrupole_coupling_size_MHz": 12.6, "highest_NQR_line_MHz": 2.7}, "Ge": {"Vzz_1e21_V_per_m2": 0.13, "asymmetry": 0.0, "isotope": "73Ge", "quadrupole_coupling_size_MHz": 0.593, "highest_NQR_line_MHz": 0.099}, "As": {"Vzz_1e21_V_per_m2": -0.36, "asymmetry": 0.0, "Vzz_axis": "along c", "isotope": "75As", "quadrupole_coupling_size_MHz": 2.73, "highest_NQR_line_MHz": 1.37}}}, "ground_state": {"method": "r²SCAN", "program": "dft", "energy_above_hull_meV_per_atom": 26, "magnetic_order": "none"}, "notes_on_the_results": {"notes": ["By Löwdin's projections, As's p orbital along the axis of Vzz holds 1.29 electrons, and the two across it 1.30 each on average. These counts move charge from anions to cations, so they compare only between sites with like neighbours, and to about 0.03 electron. In our tests an imbalance of under 0.2 electron followed the gradient poorly.", "At Hf and Ge, a coarser mesh of k-points may change the gradient by up to a quarter, or by 0.04 × 10²¹ V/m² where it is small."]}, "run_times": {"this_property": ["r²SCAN single point with electric field gradients (4 atoms, 13,500 k-points): 23 s on 16 vCPUs (AMD EPYC).", "r²SCAN single point with electric field gradients (4 atoms, 5,324 k-points): 49 s on 4 vCPUs (Intel Xeon).", "r²SCAN single point (4 atoms, 2,916 k-points): 37 s on 4 vCPUs (Intel Xeon).", "Together these used 12 vCPU-minutes."]}}